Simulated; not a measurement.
{"material": "amorphous Ge₂₈S₅₂Se₂₀", "nominal_atomic_percent": {"Ge": 28.0, "S": 52.0, "Se": 20.0}, "how_its_cells_were_made": "A learned potential (a NEP) cooled 6 melts of about 100 atoms (starting temperature 1200 K) at 0.7 K/ps, under 0.3 GPa, and another, PET-MAD, annealed them. VASP, in r²SCAN+rVV10 without spin, then relaxed each glass's atoms and volume at 0 K. The melts were cooled under a load, which was chosen to bring six trial glasses near their measured densities. So fast a quench leaves more disorder than a real glass has, and the composition may really crystallise or unmix.", "cell": "Number 6 of 6. One cell's values scatter about the glass's.", "atoms_in_the_cell": {"Ge": 28, "S": 52, "Se": 20}, "structure": {"method": "A learned potential's quench, last relaxed in r²SCAN+rVV10 by our DFT code.", "cubic_cell_side_angstrom": 14.22, "positions_angstrom": {"Ge": [[2.76, 10.57, 9.24], [12.94, 11.98, 3.53], [5.98, 5.08, 6.05], [1.92, 10.84, 3.34], [3.01, 0.76, 14.17], [6.93, 11.68, 4.35], [13.19, 6.38, 6.33], [2.05, 3.0, 1.56], [8.16, 13.62, 1.59], [9.03, 11.55, 13.9], [11.7, 8.6, 4.37], [4.99, 9.34, 2.72], [7.8, 1.12, 9.94], [13.07, 3.54, 9.96], [6.48, 1.5, 13.52], [9.51, 9.27, 12.17], [11.33, 4.06, 12.86], [8.21, 5.93, 12.93], [1.27, 12.97, 11.85], [3.39, 7.51, 0.09], [0.19, 0.57, 8.78], [9.12, 5.8, 4.6], [0.21, 6.14, 9.68], [9.9, 4.74, 1.45], [2.66, 8.01, 11.54], [13.27, 11.41, 9.77], [7.0, 3.26, 8.15], [5.62, 12.11, 7.43]], "S": [[10.12, 13.3, 0.5], [0.05, 10.9, 2.07], [5.77, 1.84, 9.39], [4.81, 0.05, 13.11], [2.95, 3.47, 5.5], [6.95, 6.44, 4.57], [11.86, 2.43, 11.46], [0.11, 2.02, 4.27], [7.12, 9.9, 3.03], [3.17, 1.15, 2.15], [1.57, 13.27, 14.03], [9.98, 7.51, 3.41], [13.68, 8.11, 3.43], [3.78, 8.63, 9.74], [0.89, 4.22, 10.6], [13.76, 11.57, 11.92], [12.7, 13.31, 8.75], [3.76, 6.3, 12.45], [3.69, 5.29, 5.91], [8.94, 11.37, 11.7], [10.21, 5.81, 12.0], [5.66, 3.56, 13.13], [12.04, 8.27, 6.55], [2.15, 2.73, 13.56], [2.6, 9.35, 13.34], [7.01, 4.36, 11.83], [0.87, 6.41, 7.55], [5.46, 13.99, 6.2], [12.3, 14.04, 2.79], [6.66, 2.98, 5.94], [9.02, 2.69, 8.91], [7.19, 1.39, 1.43], [8.02, 5.85, 0.92], [3.68, 11.0, 1.94], [7.21, 10.9, 6.41], [13.86, 6.2, 4.19], [9.54, 3.92, 3.48], [0.48, 7.74, 11.19], [9.99, 9.58, 0.14], [1.78, 12.65, 4.63], [11.3, 10.34, 9.47], [11.81, 4.57, 6.31], [13.06, 4.95, 13.95], [4.31, 8.84, 4.77], [6.45, 12.33, 9.49], [11.25, 8.75, 10.76], [3.64, 11.1, 7.27], [13.22, 2.33, 8.1], [12.53, 1.08, 4.39], [10.13, 2.96, 0.15], [5.32, 7.79, 1.15], [7.01, 12.08, 0.47]], "Se": [[2.89, 2.6, 7.65], [14.09, 12.07, 5.57], [8.6, 13.3, 3.9], [11.8, 6.17, 1.11], [0.93, 0.93, 11.01], [0.58, 10.16, 8.45], [2.19, 0.4, 7.41], [3.35, 4.85, 2.27], [14.04, 3.17, 2.34], [10.92, 10.77, 3.89], [1.82, 6.45, 1.5], [12.12, 5.68, 9.61], [7.53, 7.97, 11.91], [4.89, 12.92, 4.33], [8.31, 0.77, 12.21], [3.29, 12.07, 10.97], [2.09, 8.77, 4.51], [8.32, 13.32, 8.81], [6.56, 5.57, 8.32], [9.86, 5.42, 6.82]]}}, "density": {"method": "The volume that VASP's r²SCAN+rVV10 gave after the learned potential's quench.", "known_error": "It was about 4% under the measured density in 32 chalcogenide glasses and films.", "g_per_cm3": 3.05}, "thermal_conductivity": {"method": "Calculated by the harmonic theory of Allen and Feldman, in r²SCAN+rVV10 without spin, by our plane-wave PAW DFT code. That relaxed the cell's atoms again at its volume, to 0.003 eV/Å, and found its force constants by perturbation theory, at 300 eV and Γ. They were interpolated to 4×4×4 wavevectors, with the long-ranged forces of the Born charges. A mode's diffusivity sums its couplings to the others by the heat flux, and we gave that sum's delta function a Gaussian's standard deviation of 0.57 meV, which is four spacings of the lower half of the modes. The modes have Bose–Einstein statistics, and the structure is frozen at every temperature. Anharmonicity, the long free paths of sound waves, any electrons' heat and a film's interfaces are left out.", "known_error": "It usually reads low, and it failed its check on changes. For about 35 chalcogenide glasses and films at room temperature, it gave a median of about 0.75 of the measured value, and 0.6 to 1.15 for eight in ten. Most bulk selenides read about 0.7, as did Ge₂Sb₂Te₅, the best-measured film, while one laboratory's films and two Te-rich glasses mostly read high. It followed the changes among bulk Ge–Ga–Se glasses, but among like tellurides it did worse than assuming none. Other temperatures are unchecked, and many such glasses soften or crystallise below 600 K.", "at_300_k_w_per_m_k": 0.172, "along_x_y_and_z_at_300_k_w_per_m_k": [0.149, 0.168, 0.201], "by_temperature_w_per_m_k": {"100 K": 0.142, "150 K": 0.157, "200 K": 0.165, "250 K": 0.17, "300 K": 0.172, "400 K": 0.175, "500 K": 0.177, "600 K": 0.178}}, "dielectric_response": {"method": "Perturbation theory in r²SCAN+rVV10 by our DFT code, on one shifted k-point, with the ions' part from the harmonic modes at Γ. One soft mode can dominate that part in a cell.", "known_error": "These weren't checked against measurements, and defect levels in a quenched cell's gap can inflate them. In 99 chalcogenide cells the electronic constant was a median 6% above that of a method in VASP, and the static one 9%.", "electronic_dielectric_constant": 4.82, "static_dielectric_constant": 6.26, "mean_born_charges_e": {"Ge": 2.44, "S": -1.08, "Se": -0.61}}, "run_times": ["r²SCAN+rVV10 relaxation, perturbation theory with a field and Allen–Feldman sums in our DFT code (100 atoms): 900 s on 16 vCPUs (AMD EPYC)."]}